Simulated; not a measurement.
{"fragment": "CH3CCH", "formula": "C3H4", "face": "θ-CuAl₂(001)", "about": "Part of a network of reactions for the thermal atomic layer deposition of CuAl2 on itself. The slab was cut from the crystal at rev-vdW-DF2's lattice (a = 6.044, c = 4.870 Å), and is 7.1 Å thick, with its lowest 55% of atoms held and Al outermost. In rev-vdW-DF2 it had the lowest surface energy of 29 endings of 9 low-index faces that aren't polar, each in its smallest cell, at chemical potentials midway between those of the film's equilibria with its two neighbouring solids. In rev-vdW-DF2's tests of this slab with Cl, CO and an adatom, a finer k-mesh than the energies' moved an energy of adsorption by up to 0.07 eV (5.8%), a wider cell (where the site was the same) by 0.02 eV (1.8%), and more held layers by 0.10 eV (8.0%), where the percentages are of those energies' mean size. The film is taken to be this form of the crystal, though it may grow in another, or be amorphous.", "method": "Plane-wave PAW DFT. rev-vdW-DF2 made the structures and vibrations, from starts that learned potentials proposed, and r²SCAN+rVV10, optB88-vdW and RPBE are single points on those structures. optB88-vdW is close kin to rev-vdW-DF2, so their agreement shows little, and RPBE has no dispersion, so it binds large fragments too weakly. A star marks what is adsorbed. Each fragment is alone in its cell on a clean face, where a film that grows is crowded and rough. Energies are electronic, with no zero-point energy unless they say so. The slab is Al64Cu24, with its lowest 48 atoms held, in a cell of 1.46 nm² by 25 Å, with a dipole correction. Its k-mesh is 3×3 for structures and 3×3 for energies, which are extrapolated from a Gaussian smearing of 0.2 eV. Each energy had a search for lower electronic states. rev-vdW-DF2's also tested for a magnet, and the other methods have spin only where it found one. Free molecules and solids were relaxed in rev-vdW-DF2 too, in cells and meshes of their own, and each method has one cutoff for them and the slab. Atoms count as bonded within 1.22 times the sum of their covalent radii plus 0.1 Å, and hollows of different stacking aren't told apart. Wavenumbers are with the slab held still, so by the reduced mass the stretch of a bond to one of its atoms is too low, by up to about half where that atom is much the lighter.", "search": "The learned potential PET-MAD relaxed 112 starts, which were made by docking it at random sites. It then tried 64 changes to the lowest. Another learned potential relaxed 144 more starts. DFT relaxed 5 of the proposed structures.", "known_errors": ["Against 9 binding energies of H, O and small molecules on Ru, Rh and Ir, derived from measurements, the mean absolute error was 0.33 eV (29% of the mean size) in rev-vdW-DF2, 0.49 (43%) in r²SCAN+rVV10, 0.33 (29%) in optB88-vdW and 0.29 (25%) in RPBE. In rev-vdW-DF2, all of them were too strong. RPBE's error is mostly that of NH₃ and two alkanes, which it binds too weakly or not at all. In rev-vdW-DF2, 7 differences between them of over 0.2 eV (0.61 on average) were 25% off, and 100% had the right sign. So rev-vdW-DF2 missed our pass mark (0.2 eV and 25%, with differences under 50% off and 85% right in sign). Trends between faces are barely tested. No measured case had a halogen, a precursor or a large ligand, or was on Mo or a compound.", "A random 75 early fragments were searched again, about three times as hard and from another seed. In rev-vdW-DF2 that found a state over 0.1 eV lower (3% of a mean formation energy) in 6 of them, by at most 0.8 eV. The larger ones among them had had about 50 to 65 starts on PET-MAD, where later ones have 112."], "adsorption_energy_eV": {"reaction": "CH3CCH(g) → CH3CCH*", "rev-vdW-DF2": -2.21, "r²SCAN+rVV10": -2.45, "optB88-vdW": -2.25, "RPBE": -1.58, "range": "0.87 eV, 41% of their mean size (0.24 eV without RPBE)", "signs": "agree"}, "formation_energy_eV": {"reaction": "3 CH4(g) → CH3CCH* + 4 H2(g)", "rev-vdW-DF2": 2.62, "r²SCAN+rVV10": 2.86, "optB88-vdW": 2.52, "RPBE": 3.38, "range": "0.86 eV, 30% of their mean size (0.34 eV without RPBE)", "signs": "agree"}, "desorption": {"about": "Whole, by detailed balance with an ideal gas, assuming that every collision sticks with no barrier, on 15 sites a nm². It may react sooner. The adsorbate's atoms vibrate harmonically on a rigid slab, with imaginary modes and those under 50 cm⁻¹ raised to that, which understates the entropy of what is loosely bound.", "°C": [200, 300, 400], "rev-vdW-DF2_zero_point_change_on_adsorbing_eV": 0.04, "free_energy_of_adsorption_at_10_Pa_eV": {"rev-vdW-DF2": [-0.94, -0.68, -0.43], "r²SCAN+rVV10": [-1.18, -0.92, -0.67], "optB88-vdW": [-0.98, -0.72, -0.46], "RPBE": [-0.31, -0.06, 0.2]}, "log10_rate_constant_per_s": {"rev-vdW-DF2": [-5.9, -1.9, 0.8], "r²SCAN+rVV10": [-8.5, -4.0, -1.0], "optB88-vdW": [-6.3, -2.3, 0.6], "RPBE": [0.8, 3.6, 5.5], "range": [9.3, 7.6, 6.5], "range_without_RPBE": [2.6, 2.1, 1.8]}}, "in_rev-vdW-DF2": {"bonded": "C to 2 Al; C to 1 Al", "bonds_to_the_slab_Å": {"C1–Al(s)": [2.04, 2.11], "C3–Al(s)": [2.03]}, "own_bonds_Å": {"C1–H2": 1.11, "C1–C3": 1.39, "C3–C4": 1.5, "C4–H5": 1.1, "C4–H6": 1.1, "C4–H7": 1.1}, "bader_charge_e": -1.68, "bader_charges_e": {"C1": -1.11, "H2": 0.01, "C3": -0.62, "C4": 0.01, "H5": 0.03, "H6": 0.01, "H7": 0.0}, "work_function_eV": {"clean": 4.06, "with_it": 3.83}, "largest_move_of_a_slab_atom_Å": 0.32, "wavenumbers_cm-1": "55 115 163 242 288 374 391 586 790 909 970 1036 1166 1308 1334 1407 1424 2900 2904 2955 2977", "poses_and_their_eV_above_it_on_the_structures_mesh": [["C to 2 Al; C to 1 Al", 0.0], ["C to 2 Al (×2)", 0.14]], "structure_Å": "C1 0.00 0.00 1.49; H2 0.46 0.63 2.27; C3 -1.16 -0.70 1.80; C4 -1.81 -0.59 3.14; H5 -1.74 -1.57 3.66; H6 -2.89 -0.39 3.04; H7 -1.36 0.18 3.78; Al(s) 1.14 -0.86 0.04; Al(s) -0.91 1.12 -0.05; Al(s) -1.94 -1.80 0.28"}, "run_times": ["a search for a fragment's poses with the learned potential PET-MAD (95 atoms): 435 s on 16 vCPUs (AMD EPYC).", "relaxations with a learned potential, and not DFT (95 atoms): 20 s on one shared H100.", "rev-vdW-DF2 relaxation of a slab, 6 runs (88 to 95 atoms): 45 to 271 s each on 16 vCPUs (AMD EPYC).", "rev-vdW-DF2 single point on a slab, with a search for lower electronic states, 3 runs (88 to 95 atoms): 29 to 243 s each on 16 vCPUs (AMD EPYC).", "r²SCAN+rVV10 single point on a slab, with a search for lower electronic states, 2 runs (88 to 95 atoms): 112 to 204 s each on 16 vCPUs (AMD EPYC).", "optB88-vdW single point on a slab, with a search for lower electronic states, 2 runs (88 to 95 atoms): 32 to 52 s each on 16 vCPUs (AMD EPYC).", "RPBE single point on a slab, with a search for lower electronic states, 2 runs (88 to 95 atoms): 34 to 47 s each on 16 vCPUs (AMD EPYC).", "rev-vdW-DF2 force constants of an adsorbate by finite differences in the DFT code, 2 runs (95 atoms): 445 to 753 s each on 16 vCPUs (AMD EPYC)."]}